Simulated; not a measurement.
{"formula": "Sb2TeS2", "space_group": "R3m", "property": "spin–orbit splittings at the band edges", "method": {"name": "r²SCAN with spin–orbit coupling", "program": "dft", "known_error": "In our tests on 11 semiconductors with no atom heavier than tellurium, r²SCAN's split-off energies were typically 5% under the measured ones (in Carrier and Wei, arXiv:cond-mat/0403409), while its gaps are usually too narrow, and its spin splittings have had only one test against measurement (Sakano et al., arXiv:1205.3005)."}, "notes": ["The bands, and so the gap, were made self-consistent with spin–orbit coupling, with no atom moved.", "Coordinates of k are in the reciprocal axes of the conventional cell.", "The remaining notes are on the crystal's structure and ground state.", "Without spin–orbit coupling, a narrow gap in r²SCAN+rVV10 of a compound of Sb, Te, Hg or Tl can be too wide as well as too narrow.", "With spin–orbit coupling a gap in r²SCAN+rVV10 is usually too narrow, so it needn't be nearer the real one than the gap without."], "structure": {"cell": {"a": 4.026, "c": 28.718}, "sites": [["Sb", "3a", 0, 0, 0], ["Sb", "3a", 0, 0, 0.2121], ["Te", "3a", 0, 0, 0.3958], ["S", "3a", 0, 0, 0.6048], ["S", "3a", 0, 0, 0.8312]], "relaxed_in": "r²SCAN+rVV10", "starting_structure": "a calculated one from the Alexandria database"}, "values": {"r²SCAN_gap_without_the_coupling_eV": 0.81, "r²SCAN_gap_with_the_coupling_eV": 0.5, "valence_top_at": "near k = (0.28, 0, 0.98)", "conduction_bottom_at": "near k = (0.02, 0.02, 0)", "valence_spin_splitting_meV": 89, "conduction_spin_splitting_meV": 390, "conduction_spin_splitting_coefficient_α_eV_Å": 3.5}, "ground_state": {"method": "r²SCAN+rVV10", "program": "dft", "energy_above_hull_meV_per_atom": 43, "magnetic_order": "none"}, "notes_on_the_results": {"notes": ["Without the coupling, neither edge is a threefold level that lies clear of the other bands, so no split-off energy is given.", "Spins at the valence edge: the band's two branches lie 89 meV apart. The edge is a valley away from the k-points at which time reversal makes them meet, so it has no Rashba coefficient. Of such points the band comes nearest to the edge at Γ, 104 meV lower, near which its branches part by 2αk, with α of 0.54 eV Å across [0 0 1] and next to nothing along it.", "Spins at the conduction edge: the band's two branches lie 391 meV apart. The edge lies 0.073 Å⁻¹ from Γ, where time reversal makes them meet, and 140 meV lower than the band there. Near Γ they part by 2αk, with a linear coefficient α of 3.48 eV Å across [0 0 1] and next to nothing along it. The spins circle round the point at right angles to k, in Rashba's pattern. Their component along any one axis makes up at most 50% of their squared length, with each direction of k weighted by its splitting squared."]}, "run_times": {"this_property": ["r²SCAN single point, 2 runs (5 atoms): 4 s (100 k-points) and 11 s (392 k-points) on 4 vCPUs (AMD EPYC).", "r²SCAN single point with band energies, 6 runs (5 atoms, 200 k-points): from 8 s (bands at 38 k-points) to 21 s (bands at 104 k-points) on 4 vCPUs, summing to 76 s.", "r²SCAN+SOC single point with band energies (5 atoms, 121 k-points, with a search for the band edges): 31 s on 16 vCPUs (AMD EPYC).", "Together these used 14 vCPU-minutes."]}}